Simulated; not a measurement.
{"formula": "Y3Pd3InAl2", "space_group": "Amm2", "property": "optical response and colour of a metal", "method": {"name": "r²SCAN", "program": "dft", "known_error": "In our tests on 21 metals, its reflectance near 633 nm missed the measured one by 4 percentage points in the median, but by 19 to 28 in copper, TiN and AuAl₂, and in an earlier test by 38 in VN."}, "notes": ["The spectrum is that of independent particles, without local fields or spin–orbit coupling. The free electrons' damping isn't calculated, but taken as 0.1 eV. The transitions between bands are smeared by 0.1 eV, and their lifetimes, which would smooth peaks and dips, are left out.", "A reflectance is a flat surface's at normal incidence, and the colour is that of its mirror reflection in daylight. They and ε are means over polarisations. The film is free-standing and has that mean ε, and the sunlight is AM1.5G. The sphere is far smaller than the wavelength, and a value for a range is a mean over photon energy.", "The lowest plasmon is taken as the first energy at which ε₁ rises through zero with an ε₂ under 2, or under 5 if that zero is sharp. The strongest peak of energy loss can lie far higher. Over 8 eV ε₁ often grazes zero, so the plasmon can be many eV wide, and another zero could have counted. Its energy hasn't been tested against measurement."], "structure": {"cell": {"a": 3.949, "b": 12.589, "c": 7.431}, "sites": [["Y", "2a", 0, 0, 0], ["Y", "4d", 0, 0.2087, 0.3821], ["Pd", "2a", 0, 0, 0.6106], ["Pd", "4e", 0.5, 0.1713, 0.082], ["In", "2b", 0.5, 0, 0.3436], ["Al", "4e", 0.5, 0.1208, 0.7114]], "relaxed_in": "r²SCAN", "starting_structure": "a calculated one, made by putting other elements into a structure from the Materials Project or the Crystallography Open Database and relaxing it with the learned potential PET-OMat"}, "values": {"unscreened_plasma_energy_of_free_electrons_eV": 4.25, "least_unscreened_plasma_energy_over_polarisations_eV": 3.44, "polarisation_of_plasmon_and_onset": "along a", "lowest_plasmon_eV": 13.17, "interband_onset_eV": null, "reflectance_percent": {"450 nm": 47, "550 nm": 48, "633 nm": 49, "650 nm": 50}, "permittivity_at_633_nm": {"ε1": -0.86, "ε2": 14}, "interband_ε2": {"0.5 eV": 49, "0.75 eV": 35, "1 eV": 28, "1.25 eV": 27, "1.5 eV": 15, "2 eV": 14, "3 eV": 12, "5 eV": 7.5}, "plasmonic_quality_−ε1/ε2_at_633_nm": 0.06, "colour_CIELAB": {"L*": 75, "a*": 0, "b*": 2, "C*": 2}, "sunlight_absorbed_by_an_opaque_piece_percent": 42, "daylight_through_a_10_nm_film_percent": 31, "width_of_hyperbolic_range_eV": 0.0, "absorption_of_a_small_sphere_in_water_um2_per_um3": {"400 to 700 nm": 18, "700 to 1350 nm": 7.2}, "mean_interband_ε2_from_800_to_2500_nm": 30}, "ground_state": {"method": "r²SCAN", "program": "dft", "energy_above_hull_meV_per_atom": 12, "magnetic_order": "none"}, "notes_on_the_results": {"notes": ["The free electrons' plasma energy is 4.25 eV (5.4 along a, 3.4 along b and 3.7 along c). The plasmon is given for light polarised along a, where the crystal conducts best. That polarisation's ε₁ first rises through zero at 1.66 eV, but with an ε₂ of 9.8 that is too damped to count as a plasmon. The lowest zero that is sharp, or has little loss, is the plasmon at 13.17 eV.", "For light polarised along a, the ε₂ of the transitions between bands is already over 1 at 0.3 eV, the lowest energy that is looked at, so no onset is given. A clear window, in which it stays under 1 just above the plasmon, is looked for only where the plasmon lies under 5 eV.", "At 633 nm, by axis, ε is −1.8 + 17i along a, −1.8 + 12i along b and 1.1 + 14i along c. Depending on the polarisation, it reflects 53% along a, 49% along b and 46% along c, a contrast of 7 points.", "The absorption of a small sphere of it in water has no strong, clear peak between 0.5 and 5 eV, but rises to 67 μm² per μm³ by 5 eV. The sphere's plasmon needs ε₁ near −3.5 and a small ε₂.", "From 1.67 eV to 3.48 eV, ε₁ is negative for one polarisation and positive for another, and that is the widest of several such stretches. But to count as hyperbolic it has to be larger in size than ε₂ in both, and no such range is 0.05 eV wide. Within that stretch it comes nearest at 1.76 eV, where ε is 3.0 + 14i along a, −4.2 + 14i along b and −1.6 + 13i along c."]}, "run_times": {"this_property": ["r²SCAN single point with independent-particle optics (9 atoms, 360 k-points, 90-point k-mesh for the optics, 140 bands, k·p interpolation between the k-points): 99 s on 4 vCPUs (AMD EPYC)."]}}